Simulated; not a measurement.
{"material": "amorphous Si₉₂Zr₈ oxide", "nominal_atomic_percent": {"O": 66.67, "Si": 30.67, "Zr": 2.67}, "how_its_cells_were_made": "The learned potential PET-MAD-S 1.6 cooled 6 melts of about 100 atoms (starting temperature 4200 to 4500 K) at 92 to 99 K/ps, with its pressure corrected to DFT's, to 45% of their starting temperature, and then to 300 K in a few ps. VASP, in r²SCAN+rVV10 without spin, then relaxed each glass's atoms and volume at 0 K. Springs kept the hot anions from pairing. So fast a quench leaves more disorder than a real glass has, and the composition may really crystallise or unmix.", "cells": 6, "density": {"method": "The volume that VASP's r²SCAN+rVV10 gave after the learned potential's quench.", "known_error": "It was 4% from the measured density (root mean square) in 45 oxide glasses and dense films.", "g_per_cm3": 2.44}, "thermal_conductivity": {"method": "Calculated by the harmonic theory of Allen and Feldman, in r²SCAN+rVV10 without spin, by our plane-wave PAW DFT code. That relaxed each cell's atoms again at its volume, to 0.003 eV/Å, and found its force constants by perturbation theory, at 500 eV and Γ. They were interpolated to 4×4×4 wavevectors, with the long-ranged forces of the Born charges. A mode's diffusivity sums its couplings to the others by the heat flux, and we gave that sum's delta function a Gaussian's standard deviation of 1.4 to 1.5 meV, which is four spacings of the lower half of the modes. The modes have Bose–Einstein statistics, and the structure is frozen at every temperature. Anharmonicity, the long free paths of sound waves, any electrons' heat and a film's interfaces are left out.", "known_error": "It usually reads low, and it failed its check on films. For about 55 bulk oxide glasses at room temperature, it gave a median 0.8 of the measured value, and 0.65 to 1.1 for eight in ten. About a quarter of those were measured as diffusivities, which we multiplied by our own heat capacities. For 19 oxide and nitride films the median was 0.8 too, but that range was 0.5 to 1.6, and it predicted the changes between one laboratory's films no better than assuming none. In–Zn and In–Ga–Zn oxides read 0.45 to 0.75, and no oxide of Hf or Zr could be checked. Other temperatures are nearly unchecked, and the cold values can be much lower still, as Si₃N₄'s was at 100 K.", "numerical_tests": "In tests on three to fourteen oxide cells each, other k-points, a higher cutoff or HSE06 moved the value at 300 K by under 2%. Twice the atoms moved Al₂O₃'s by 2%, and SiO₂'s by −1 ± 8%. VASP's force constants, with our own sum, agreed within 3% in two cells.", "at_300_k_w_per_m_k": 0.884, "its_standard_error_over_the_cells": 0.01, "by_cell_at_300_k_w_per_m_k": {"1": 0.86, "2": 0.907, "3": 0.882, "4": 0.835, "5": 0.903, "6": 0.915}, "thermal_diffusivity_at_300_k_mm2_per_s": 0.527, "by_temperature_w_per_m_k": {"100 K": 0.455, "150 K": 0.623, "200 K": 0.738, "250 K": 0.821, "300 K": 0.884, "400 K": 0.971, "500 K": 1.03, "600 K": 1.06}}, "minimum_thermal_conductivity": {"method": "Cahill and Pohl's formula, for comparison, with the speeds of sound from Voigt's averages of VASP's r²SCAN+rVV10 elastic constants. For those a learned potential proposed how the ions follow a strain.", "known_error": "For about 75 oxides and nitrides, the value at 300 K was a median 1.0 times the measured one, and 0.7 to 1.6 for eight in ten. Such cells' Young's moduli average about a fifth under the measured ones, so the speeds are probably a tenth low.", "longitudinal_and_transverse_speeds_km_per_s": [5.51, 3.33], "at_300_k_w_per_m_k": 0.99, "at_high_temperature_w_per_m_k": 1.1}, "thermodynamics": {"method": "Our harmonic sums over the same r²SCAN+rVV10 modes of our DFT code, at constant volume.", "known_error": "They weren't checked against measurements. They leave out anharmonicity, expansion, the glass transition and the configurational entropy.", "heat_capacity_j_per_g_k": {"100 K": 0.252, "150 K": 0.391, "200 K": 0.509, "250 K": 0.607, "300 K": 0.69, "400 K": 0.818, "500 K": 0.904, "600 K": 0.964}, "vibrational_entropy_at_300_k_j_per_k_and_mole_of_atoms": 14.6, "zero_point_energy_mev_per_atom": 102.0}, "vibrations": {"method": "Our sums over the same harmonic r²SCAN+rVV10 modes and Allen–Feldman diffusivities of our DFT code, with the cells pooled. A participation ratio is 1 where all atoms share a mode's energy equally.", "known_error": "They weren't checked against measurements. In four cells of various glasses, VASP's wavenumbers agreed within about 5 cm⁻¹ (root mean square). So small a cell describes the lowest band poorly, and overstates a localised mode's participation ratio.", "columns": ["per cent of the modes", "their mean diffusivity in mm²/s", "per cent of the conductivity at 300 K", "their mean participation ratio at Γ", "per cent of the infrared intensity at Γ, by the Born charges of every cell"], "by_wavenumber_per_cm": {"0 to 100": [6.8, 0.93, 19.8, 0.43, 0.1], "100 to 200": [11.4, 0.816, 28.3, 0.5, 0.4], "200 to 300": [12.0, 0.586, 19.7, 0.48, 1.2], "300 to 400": [13.1, 0.431, 14.3, 0.48, 4.0], "400 to 500": [11.9, 0.321, 8.4, 0.46, 10.7], "500 to 600": [5.5, 0.235, 2.4, 0.34, 3.1], "600 to 700": [4.8, 0.293, 2.1, 0.34, 2.6], "700 to 800": [6.0, 0.304, 2.1, 0.31, 3.8], "800 to 900": [6.6, 0.161, 1.0, 0.21, 6.2], "900 to 1000": [4.7, 0.089, 0.3, 0.1, 18.9], "1000 to 1100": [7.9, 0.179, 0.7, 0.22, 35.7], "1100 to 1200": [6.9, 0.267, 0.7, 0.22, 11.0], "1200 to 1300": [2.3, 0.218, 0.2, 0.12, 2.3]}}, "dielectric_response": {"method": "Perturbation theory in r²SCAN+rVV10 by our DFT code, on a shifted 2×2×2 mesh, with the ions' part from the harmonic modes at Γ. One soft mode can dominate that part in a cell, so these are medians over every cell.", "known_error": "These weren't themselves checked against measurements. In 356 oxide cells both constants were a median 2% above those of a method in VASP, whose static constant erred by about 25% against measured oxides. That one was 1.6 to 1.8 times too high for five of nine films with much La or Zr, and only 0.4 to 0.6 of the four highest measured constants, those of Nb₂O₅, SrTa₂O₆, LaLuO₃ and a bismuth borate.", "electronic_dielectric_constant": 2.29, "static_dielectric_constant": 4.34, "mean_born_charges_e": {"O": -1.66, "Si": 3.26, "Zr": 4.12}}, "run_times": ["r²SCAN+rVV10 relaxation, perturbation theory with a field and Allen–Feldman sums in our DFT code, 6 runs (99 to 102 atoms): 440 to 618 s each on 16 vCPUs (AMD EPYC)."]}